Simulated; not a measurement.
{"formula": "Ag3BiBr2Cl6", "space_group": "C2/m", "property": "band gap", "method": {"name": "HSE06, without phonons or spin–orbit coupling", "program": "our DFT code", "known_error": "We have no test on such magnets, and in our tests on 44 magnetic insulators of 3d metals HSE06 missed the measured gap by 0.7 eV on average."}, "notes": ["Whether the gap is direct is judged in the zone of the magnetic cell, which is twice as large as the crystal's primitive cell and folds its bands.", "Spin–orbit coupling, which is left out, may narrow or close this gap.", "In our tests on 266 insulators with bismuth, it took 0.45 eV off the gap in the median, and up to 1.7.", "HSE06 with spin–orbit coupling isn't set up here for magnets.", "The remaining notes are on the crystal's structure and ground state.", "Without a U, r²SCAN+rVV10 can turn an insulating oxide or halide with moments into a metal.", "r²SCAN+rVV10 can give a metal moments that are too large, or that the real one lacks, and can choose the wrong order."], "structure": {"cell": {"a": 13.469, "b": 7.667, "c": 5.95, "beta": 92.27}, "sites": [["Ag", "2a", 0, 0, 0], ["Ag", "4f", 0.25, 0.25, 0.5], ["Bi", "2d", 0, 0.5, 0.5], ["Br", "4i", 0.167, 0, 0.2493], ["Cl", "4i", 0.3345, 0, 0.7482], ["Cl", "8j", 0.0869, 0.248, 0.7611]], "relaxed_in": "r²SCAN+rVV10", "starting_structure": "a calculated one from the Alexandria database"}, "values": {"band_gap_eV": 0.27, "gap_type": "indirect", "least_direct_gap_eV": 0.47, "band_gap_with_spin_orbit_eV": null, "sizes_of_the_largest_moments_within_atomic_spheres_μB": {"Ag": 0.28, "Br": 0.27}}, "ground_state": {"method": "r²SCAN+rVV10", "program": "our DFT code", "energy_above_hull_meV_per_atom": 38, "band_gap_eV": 0.0, "band_gap_with_spin_orbit_eV": 0.0, "magnetic_order": "antiferromagnetic"}, "repeats": [{"of": "relaxation and ground state", "report": ["Where the record gives no value, any figure that this repeat has for it isn't a value either.", "VASP relaxed Ag₃BiBr₂Cl₆ again in r²SCAN+rVV10, from our DFT code's structure but with its own starting spins, with VASP's own PAW files and energies of the elements. Our DFT code's values are in brackets.", "It has space group C2/m, with a = 13.445 Å (13.469 Å), b = 7.674 Å (7.667 Å), c = 5.951 Å (5.950 Å), β = 92.18° (92.27°), and no atom shifted by more than 0.016 Å within the cell.", "Formation energy: −0.714 eV per atom (−0.720).", "Volume: 25.57 Å³ per atom (25.58).", "Gap in HSE06: 0.00 eV (0.27).", "Gap in r²SCAN+rVV10: 0.00 eV (0.00).", "Net moment: 0.88 μB per formula unit (0.00).", "Largest site moment: 0.14 μB (0.20).", "Magnetism: undecided, since a rougher run with opposed spins, which are slight within the atomic spheres, ended near or below parallel spins and wasn't followed up. The results here are for the lowest of the other states, which is ferromagnetic, with a net moment of 0.88 μB per formula unit (μ₀M = 0.033 T). The moments within atomic spheres, whose radii are about 0.4 of each atom's shortest bond and so grow with it, are Ag1 0.06, Ag2 0.14, Br 0.13, Cl1 0.06 μB.", "No state is clearly lower than this one, of those found from seven collinear starts. On the structure relaxed from parallel spins, rougher runs with fewer k-points give the states these energies in meV per magnetic atom: parallel, 0; no moments, +6.6. With the full k-points, and relaxed only where that promised a gain, the best other state lies 6.7 meV per magnetic atom higher. One rougher run, whose opposed spins are slight within the atomic spheres, ended 1.9 meV per magnetic atom above parallel spins, and isn't counted among the other states. So parallel spins may lead by less or not at all, and no lead is counted. The atoms that count as magnetic here are 2/3 of the Ag."], "run_times": {"this_calculation": ["The learned potential PET-OMat, finite-difference Hessian to precondition DFT's relaxation (12 atoms): 7 s on 4 vCPUs (AMD EPYC)."]}}, {"of": "a hybrid functional", "report": ["Where the record gives no value, any figure that this repeat has for it isn't a value either.", "VASP repeated HSE06 on the ground state's structure, at the same band edges, and found a gap of 0.29 eV. It ran on a coarse k-mesh. Its gap is corrected by the change in our DFT code's from that mesh to a finer one, which is +0.02 eV and is included in that figure.", "Moments in HSE06: Ag2 0.26 (0.20 before), Br 0.26 (0.18 before) μB, with a net moment of 0.00 μB per formula unit."], "run_times": {"this_calculation": ["Our DFT code, HSE06 single point with band energies (24 atoms, 2 k-points, bands at 3 k-points, spin-polarised): 16 s on 16 vCPUs (AMD EPYC)."]}}], "run_times": {"this_property": ["Our DFT code, HSE06 single point with band energies, 6 runs (24 atoms, 30 k-points, spin-polarised): from 1.9 min (bands at 17 k-points) to 2.5 min (bands at 10 k-points) on 32 vCPUs (Intel Xeon), summing to 13 min.", "Our DFT code, PBEsol+U single point (24 atoms, 4 k-points, spin-polarised): 20 s on 4 vCPUs (Intel Xeon).", "Our DFT code, HSE06 single point (24 atoms, 30 k-points, spin-polarised): 96 s on 32 vCPUs (Intel Xeon).", "Together these used 7.9 vCPU-hours."]}}